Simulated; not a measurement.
{"formula": "Pb2(AsF6)(HF2)F2", "space_group": "P-1", "property": "orbital make-up of the electronic states", "method": {"name": "r²SCAN+rVV10, with Löwdin's projections of the states", "program": "our DFT code", "known_error": "In our tests on 61 crystals, our DFT code and VASP agreed within 0.05 eV on a centre and 1 point on a share nine times in ten, but another choice of orbitals often changes a share by 10 to 60% of itself, and typically moves a centre by 0.1 eV, or by 0.3 for an early metal's d and 0.7 for a metal's p."}, "notes": ["Our DFT code projects the states on free atoms' orbitals, made orthogonal by Löwdin's method, and our own script averages over energy, so counts and shares are approximate.", "A shell's centre is the mean energy of the middle 80% of its filled states, over all its element's atoms, and its marks are the means around their 10% and 90% points. Its count includes its share of the bonds, so a formally empty shell has one too.", "What a shell has below the lowest energy that is counted, as in the 2s bands of N, O and F, is left out, so its count can be short.", "Energies are from the valence-band top, and states are counted down to −12 eV, or −17 for Pb 6s and As 4s. A shell may have gaps between its marks, so its centre is a mean and needn't be a level. Weight in a distant band can pull a mark far out, and the centre too.", "The shares of the highest filled and the lowest empty state are means over any states that are degenerate with them. Those within 0.3 eV can differ, since a flatter band nearby can outweigh that state.", "The rest of the states lies in shells that aren't named, such as most elements' outer s, or in no orbital, as between the atoms.", "These states are calculated without spin–orbit coupling, which would split Pb 6p.", "The remaining notes are on the crystal's structure and ground state.", "Without spin–orbit coupling, the gap in r²SCAN+rVV10 of a halide of Tl or Pb is typically about 10% too narrow."], "structure": {"cell": {"a": 4.566, "b": 4.736, "c": 8.879, "alpha": 86.21, "beta": 76.53, "gamma": 81.61}, "sites": [["Pb", "2i", 0.3288, 0.5296, 0.3137], ["As", "1a", 0, 0, 0], ["H", "1f", 0.5, 0, 0.5], ["F", "2i", 0.0743, 0.1092, 0.1692], ["F", "2i", 0.161, 0.2824, 0.8932], ["F", "2i", 0.2133, 0.52, 0.5823], ["F", "2i", 0.3487, 0.7849, 0.9617], ["F", "2i", 0.3969, 0.0264, 0.3942]], "relaxed_in": "r²SCAN+rVV10", "starting_structure": "a calculated one from the Open Quantum Materials Database"}, "values": {"filled_shells": {"Pb 6s": {"electrons_per_atom": 1.9, "centre_eV": -3.91, "lower_mark_eV": -6.6, "upper_mark_eV": -0.3}, "Pb 6p": {"electrons_per_atom": 0.7, "centre_eV": -2.91, "lower_mark_eV": -5.2, "upper_mark_eV": -0.5}, "As 4s": {"electrons_per_atom": 0.6, "centre_eV": -10.14, "lower_mark_eV": -10.2, "upper_mark_eV": -10.1}, "As 4p": {"electrons_per_atom": 0.9, "centre_eV": -6.36, "lower_mark_eV": -6.7, "upper_mark_eV": -5.4}, "H 1s": {"electrons_per_atom": 0.3, "centre_eV": -6.45, "lower_mark_eV": -6.8, "upper_mark_eV": -5.2}, "F 2p": {"electrons_per_atom": 5.6, "centre_eV": -3.09, "lower_mark_eV": -6.1, "upper_mark_eV": -1.6}}, "shares_within_0.3_eV_of_the_valence_band_top_percent": {"F 2p": 56, "Pb 6s": 35, "Pb 6p": 8, "the rest": 1}, "shares_within_0.3_eV_of_the_conduction_band_bottom_percent": {"As 4s": 37, "F 2p": 34, "Pb 6p": 20, "Pb 6s": 1, "the rest": 8}, "shares_of_the_highest_filled_state_percent": {"F 2p": 56, "Pb 6s": 35, "Pb 6p": 8, "the rest": 1}, "shares_of_the_lowest_empty_state_percent": {"As 4s": 37, "F 2p": 32, "Pb 6p": 20, "Pb 6s": 3, "the rest": 8}}, "ground_state": {"method": "r²SCAN+rVV10", "program": "our DFT code", "energy_above_hull_meV_per_atom": 0, "magnetic_order": "none"}, "run_times": {"this_property": ["Our DFT code, r²SCAN+rVV10 single point with density of states (14 atoms, 108 k-points, 1,092-point k-mesh for the density of states): 38 s on 16 vCPUs (Intel Xeon)."]}}